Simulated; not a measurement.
{"formula": "Sr2MnPtO6", "space_group": "I4/m", "property": "magnetic ground state among collinear orders", "method": {"name": "r²SCAN+U (U = 1.7 eV on Mn)", "program": "dft", "known_error": "On oxides and halides with a U in our tests, it told rightly whether a magnet has a net moment or is an antiferromagnet in 158 of 184, missed measured ordered moments by 0.3 μB on average, and gave an order to 10 of 11 that really have none. Its competing phases and elements may have used any of our builds. Put on one zero, their energies agreed within 0.13 meV per atom in nine of ten, but about one magnetic run in fifty ended in another state."}, "notes": ["The moments are spins alone, and a site's is that within a sphere whose radius is about 0.4 of its atom's shortest bond.", "The values with spin–orbit coupling rest on a further run, with no atom moved and the spins started along c. All the others leave it out.", "Moments that are too large can reverse the polarisation's sign, as they do in iron."], "caution": "Some of these results are doubtful; see the notes after them.", "values": {"magnetic_order": "ferromagnetic", "kind_of_order_is_decided_in_this_method": false, "net_moment_μB_per_formula_unit": 3.39, "magnetisation_T": 0.33, "site_moments_μB": {"Mn": 2.87, "Pt": 0.11}, "spin_polarisation_at_fermi_level_percent": -18, "with_spin_orbit": {"sizes_of_spin_moments_μB": {"Mn": 2.88}, "net_spin_moment_μB_per_formula_unit": 3.34}, "without_it_on_the_same_k_points": {"sizes_of_spin_moments_μB": {"Mn": 2.87}, "net_spin_moment_μB_per_formula_unit": 3.37}, "list_of_orders": [{"order": "spins opposed in none of the Mn–Mn pairs at 5.43 Å and all at 5.55 Å", "energy_meV_per_magnetic_atom": -4.7}, {"order": "parallel spins", "energy_meV_per_magnetic_atom": 0}, {"order": "spins opposed in all of the Mn–Mn pairs at 5.43 Å and half at 5.55 Å", "energy_meV_per_magnetic_atom": 3.1}, {"order": "no moments", "energy_meV_per_magnetic_atom": 3028}]}, "structure": {"cell": {"a": 5.433, "c": 8.023}, "sites": [["Sr", "4d", 0, 0.5, 0.25], ["Mn", "2a", 0, 0, 0], ["Pt", "2b", 0, 0, 0.5], ["O", "4e", 0, 0, 0.2469], ["O", "8h", 0.1943, 0.2934, 0]], "relaxed_in": "r²SCAN+U (U = 1.7 eV on Mn)", "starting_structure": "a calculated one from the Alexandria database"}, "ground_state": {"method": "r²SCAN+U", "program": "dft", "energy_above_hull_meV_per_atom": 68}, "notes_on_the_results": {"notes": ["By their coarse meshes of k-points, the list's energies can be several meV off.", "The polarisation is averaged over about 0.1 eV, and is negative since it favours the minority spin.", "The magnetic order is undecided, since the lowest states are too close to rank with confidence. One of them has opposed spins and no net moment, and the values are for another.", "This is the lowest state found from 16 collinear starts. The list's distances and energies, per Mn, are from rougher runs with fewer k-points, on the structure relaxed from parallel spins. With the two compared states relaxed and with the full k-points, the best other state lies 1.4 meV per Mn higher.", "The electrons with a U may settle in several states, and this is the lowest that a search found in this cell.", "It isn't a half-metal: the minority spin has a gap of 1.00 eV, but the Fermi level lies 0.12 eV below it.", "The crystal comes out as a metal with its U, which suits insulators: a U favours moments, and an order of charges or orbitals that would open a gap can be missed."]}}